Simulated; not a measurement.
{"formula": "SrScAl4", "space_group": "F-43m", "property": "electric field gradients and quadrupole couplings", "method": {"name": "r²SCAN", "program": "dft", "known_error": "In our tests on 74 crystals, 83 quadrupole couplings of various elements lay typically 10% from the measured ones, and within 25% four times in five, though small ones can be far off."}, "notes": ["The gradients are for atoms at rest. Vzz is the tensor's principal value of largest size. A coupling is the size of eQVzz/h, for the isotope's tabulated quadrupole moment Q (Stone, IAEA, INDC(NDS)-0833, 2021)."], "values": {"sites": {"Sr": {"Vzz_1e21_V_per_m2": 0.0}, "Sc": {"Vzz_1e21_V_per_m2": 0.0}, "Al": {"Vzz_1e21_V_per_m2": 0.72, "asymmetry": 0.0, "Vzz_axis": "along ⟨111⟩", "isotope": "27Al", "quadrupole_coupling_size_MHz": 2.55, "highest_NQR_line_MHz": 0.765}}}, "structure": {"cell": {"a": 7.908}, "sites": [["Sr", "4a", 0, 0, 0], ["Sc", "4c", 0.25, 0.25, 0.25], ["Al", "16e", 0.6243, 0.6243, 0.6243]], "relaxed_in": "r²SCAN", "starting_structure": "a calculated one from the Alexandria database"}, "ground_state": {"method": "r²SCAN", "program": "dft", "energy_above_hull_meV_per_atom": 102, "magnetic_order": "none"}, "notes_on_the_results": {"notes": ["Among the atoms of Al, Vzz lies along 4 different directions.", "By Löwdin's projections, Al's p orbital along the axis of Vzz holds 0.66 electrons, and the two across it 0.81 each on average. These counts move charge from anions to cations, so they compare only between sites with like neighbours, and to about 0.03 electron. In our tests an imbalance of under 0.2 electron followed the gradient poorly."]}, "run_times": {"this_property": ["r²SCAN single point with electric field gradients, 2 runs (6 atoms): 10 s (12×12×12 k-mesh) and 19 s (15×15×15 k-mesh) on 4 vCPUs (Intel Xeon).", "r²SCAN single point (6 atoms, 9×9×9 k-mesh): 6 s on 4 vCPUs (Intel Xeon).", "Together these used 2.3 vCPU-minutes."]}}